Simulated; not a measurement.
{"fragment": "SiHCl3", "formula": "SiHCl3", "covered_by": "F*, 8 in the cell, or 5.1 a nm²", "face": "PtSi(011)", "about": "Part of a network of reactions for the thermal atomic layer deposition of PtSi on itself. The slab was cut from the crystal at rev-vdW-DF2's lattice (a = 5.657, b = 3.626, c = 5.967 Å), and is 8.2 Å thick, with its lowest 50% of atoms held and Si outermost. In rev-vdW-DF2 it had the lowest surface energy of 37 endings of 9 low-index faces that aren't polar, each in its smallest cell, at chemical potentials midway between those of the film's equilibria with its two neighbouring solids. In rev-vdW-DF2's tests of this slab with Cl, CO and an adatom, a finer k-mesh than the energies' moved an energy of adsorption by up to 0.02 eV (1.4%), and more held layers by 0.11 eV (9.7%), where the percentages are of those energies' mean size.", "method": "Plane-wave PAW DFT in our DFT code. rev-vdW-DF2 made the structures and vibrations, from starts that learned potentials proposed, and r²SCAN+rVV10, optB88-vdW and RPBE are single points on those structures. optB88-vdW is close kin to rev-vdW-DF2, so their agreement shows little. RPBE has no dispersion, so it binds large fragments too weakly, to the slab and to each other. A star marks what is adsorbed. Energies are electronic, with no zero-point energy unless they say so. PET-MAD ran with D3 dispersion. The slab is Pt48Si48, with its lowest 48 atoms held, in a cell of 1.58 nm² by 27.5 Å, with a dipole correction. Its k-mesh is 2×2 shifted for structures and 2×2 shifted for energies, which are extrapolated from a Gaussian smearing of 0.2 eV. Each energy had a search for lower electronic states. rev-vdW-DF2's also tested for a magnet, and the other methods have spin only where it found one. In a bond or a structure the slab's atoms are marked (s) and the layer's (l), and z is from the slab's highest atom under the layer alone. Atoms count as bonded within 1.22 times the sum of their covalent radii plus 0.1 Å, and hollows of different stacking aren't told apart. Wavenumbers are with the slab held still, so by the reduced mass the stretch of a bond to one of its atoms is too low, by up to about half where that atom is much the lighter. The layer is held still too, so the stretch of a heavy atom's bond to one of its light atoms can be several times too low. The layer's copies are spectators, and whatever the equation names is added to them. Every structure has that same count, which stay whole on the slab but are arranged anew, and its energy is taken against the layer alone, as its own search arranged it, which needn't be the lowest way. What is added can squeeze the spectators into the rest of a small cell, which can cost more than on a wide face at this coverage. Only a metal atom that is added, bare or in a complex, may bond to spectators, and not if one of its ligands is their like. Any other bond to one counts as another species, and so as another step. Whether such a layer would form, or last at a process's temperature, isn't tested here.", "the_layer_alone_in_rev-vdW-DF2": {"copies_by_their_bonds": {"F to 1 Si": 8}}, "known_errors": ["Against 9 binding energies of H, O and small molecules on Ru, Rh and Ir, derived from measurements, the mean absolute error was 0.33 eV (29% of the mean size) in rev-vdW-DF2, 0.49 (43%) in r²SCAN+rVV10, 0.33 (29%) in optB88-vdW and 0.29 (25%) in RPBE. In rev-vdW-DF2, all of them were too strong. RPBE's error is mostly that of NH₃ and two alkanes, which it binds too weakly or not at all. In rev-vdW-DF2, 7 differences between them of over 0.2 eV (0.61 on average) were 25% off, and 100% had the right sign. So rev-vdW-DF2 missed our pass mark (0.2 eV and 25%, with differences under 50% off and 85% right in sign). Trends between faces are barely tested. No measured case had a halogen, a precursor or a large ligand, or was on Mo or a compound.", "That check is of clean faces. Among spectators only two values were checked, water's binding among O on Ru and CO's barrier to burning among O on Rh (with 0.44 of a layer, against the measured 0.5), and the mean absolute error was 0.18 eV (20% of the mean size) in rev-vdW-DF2, 0.33 (37%) in r²SCAN+rVV10, 0.18 (21%) in optB88-vdW and 0.27 (30%) in RPBE. These are too few for a pass.", "A lower arrangement may exist. A fragment that is no step's reactant has seldom had such a start.", "Of 161 random states and tops on covered faces, a search twice as long from another seed found one lower by over 0.1 eV for 29 (18%), by 1.12 eV at most, and only a higher one for 25. It found one for 1 of the 2 that had none.", "In 14 random cases with no spin in the narrower cells, VASP's r²SCAN+rVV10 gave the saddles' heights over their two ends within 0.008 eV of this program's on average (1.0% of their mean size), and 0.04 eV at worst."], "search": "The learned potential PET-MAD relaxed 56 starts, and then 32 changes to the lowest. The starts brought the free molecule down onto the layer or into a hole in it, or took its poses from the clean face, so a lower form may lie behind a barrier. Some were set aside, as one of the slab's atoms left its site (26 starts); a spectator rose out of contact with the slab (2 starts). Another learned potential relaxed the lowest again. DFT relaxed 5 of the proposed structures.", "reaction": "SiHCl3(g) → SiHCl3*", "its_energy_eV": {"covered": {"rev-vdW-DF2": -0.34, "r²SCAN+rVV10": -0.43, "optB88-vdW": -0.48, "RPBE": 0.29, "range": "0.77 eV, 200% of their mean size (0.14 eV without RPBE)", "signs": "differ, but only by RPBE's"}, "clean": {"rev-vdW-DF2": -0.37, "r²SCAN+rVV10": -0.42, "optB88-vdW": -0.49, "RPBE": 0.23}}, "rise_from_the_clean_face_eV": {"rev-vdW-DF2": 0.03, "r²SCAN+rVV10": -0.01, "optB88-vdW": 0.01, "RPBE": 0.06, "range": "0.07 eV, of values near zero (0.04 eV without RPBE)", "signs": "too near zero to tell"}, "in_rev-vdW-DF2": {"bonded": "it lies clear of the slab", "bonded_on_the_clean_face": "no bond to the slab", "bonds_to_the_slab_Å": "none, and the nearest contact is 3.79 Å", "own_bonds_Å": {"Cl1–Si2": 2.04, "Si2–H3": 1.47, "Si2–Cl4": 2.05, "Si2–Cl5": 2.05}, "bader_charge_e": 0.03, "bader_charges_e": {"Cl1": -0.73, "Si2": 2.81, "H3": -0.61, "Cl4": -0.72, "Cl5": -0.73}, "work_function_eV": {"the_layer_alone": 6.17, "with_it": 5.97}, "wavenumbers_cm-1": "13 16 33 37 56 67 166 167 235 467 555 571 762 775 2245", "to_the_nearest_spectators_Å": ["Cl4–F(l) 3.16", "Si2–F(l) 3.17", "Cl5–F(l) 3.27"], "structure_Å": "Cl1 0.00 0.00 5.46; Si2 -0.83 1.01 3.90; H3 -1.75 2.05 4.40; Cl4 -1.86 -0.32 2.73; Cl5 0.66 1.89 2.81; F(l) -0.24 -2.77 1.58; F(l) -2.25 2.67 1.59; F(l) 3.38 3.26 1.58"}, "run_times": ["a search for a fragment's layers with the learned potential PET-MAD (120 atoms): 4,439 s on 16 vCPUs (AMD EPYC).", "anneals by molecular dynamics, and relaxations with a learned potential, and not DFT (104 atoms): 102 s on one shared H100.", "relaxations with a learned potential, and not DFT, 2 runs (104 to 109 atoms): 1 to 2 s each on one shared H100.", "rev-vdW-DF2 relaxation of a slab in our DFT code, 7 runs (104 to 109 atoms): 104 to 376 s each on 16 vCPUs (AMD EPYC, Intel Xeon).", "rev-vdW-DF2 single point on a slab in our DFT code, with a search for lower electronic states, 4 runs (104 to 109 atoms): 37 to 688 s each on 16 vCPUs (AMD EPYC, Intel Xeon).", "a search for a fragment's poses with the learned potential PET-MAD (101 atoms): 455 s on 16 vCPUs (AMD EPYC).", "a search for a fragment's poses among spectators with the learned potential PET-MAD (109 atoms): 668 s on 16 vCPUs (Intel Xeon).", "r²SCAN+rVV10 single point on a slab in our DFT code, with a search for lower electronic states, 2 runs (104 to 109 atoms): 185 to 221 s each on 16 vCPUs (AMD EPYC).", "optB88-vdW single point on a slab in our DFT code, with a search for lower electronic states, 2 runs (104 to 109 atoms): 48 to 190 s each on 16 vCPUs (AMD EPYC, Intel Xeon).", "RPBE single point on a slab in our DFT code, with a search for lower electronic states, 2 runs (104 to 109 atoms): 48 s each on 16 vCPUs (AMD EPYC, Intel Xeon).", "rev-vdW-DF2 force constants of an adsorbate by finite differences in our DFT code (109 atoms): 960 s on 16 vCPUs (AMD EPYC)."]}